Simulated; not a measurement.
{"formula": "C25H28O4", "space_group": "P1", "property": "Bader charges", "method": {"name": "r²SCAN+rVV10, with Bader's analysis of the density", "program": "our DFT code", "known_error": "In our tests on over 100 crystals, our DFT code's and VASP's mean charges of an element differed by 0.01 e in the median, and by about 0.3 e at most, in perchlorates, where our DFT code's match a calculation with all the electrons."}, "notes": ["Sites are numbered by element in the order of the structure's list, and are given only where an element's atoms differ by 0.05 e or more.", "A Bader charge is not an oxidation state: in a salt it's usually smaller, and in an alloy it also counts how the atoms share the space.", "Our own script averages the atoms' charges, and gives any maximum of the density on a bond between two like atoms of a non-metal or metalloid to those atoms.", "The remaining notes are on the crystal's structure and ground state.", "In a crystal of molecules, the gap in r²SCAN+rVV10 was typically 35 to 45% narrower than by G₀W₀ in our tests."], "values": {"mean_charges_e": {"C": 0.15, "H": 0.03, "O": -1.17}, "charges_of_unlike_sites_e": {"C1": -0.03, "C2": 0.01, "C3": -0.04, "C4": 0.1, "C5": -0.04, "C6": 0.46, "C7": -0.03, "C8": -0.03, "C9": -0.02, "C10": 0.01, "C11": 0.88, "C12": -0.02, "C13": 0.46, "C14": 0.01, "C15": -0.04, "C16": 0.99, "C17": -0.05, "C18": 0.1, "C19": 0.0, "C20": -0.03, "C21": 0.02, "C22": 0.06, "C23": 0.99, "C24": -0.03, "C25": -0.03, "H1": 0.07, "H2": 0.05, "H3": 0.03, "H4": 0.07, "H5": 0.01, "H6": 0.03, "H7": 0.02, "H8": 0.02, "H9": 0.02, "H10": -0.01, "H11": 0.06, "H12": -0.01, "H13": 0.09, "H14": 0.05, "H15": 0.03, "H16": 0.03, "H17": 0.01, "H18": 0.04, "H19": 0.08, "H20": 0.0, "H21": 0.02, "H22": 0.01, "H23": 0.01, "H24": 0.1, "H25": 0.06, "H26": 0.0, "H27": 0.05, "H28": 0.03, "O1": -1.14, "O2": -1.12, "O3": -1.2, "O4": -1.2}, "mean_basin_volumes_Å3": {"C": 8.9, "H": 6.8, "O": 16.2}}, "structure": {"cell": {"a": 5.554, "b": 10.006, "c": 10.077, "alpha": 61.82, "beta": 81.55, "gamma": 77.89}, "sites": [["C", "1a", 0, 0, 0], ["C", "1a", -0.0038, 0.6138, 0.6686], ["C", "1a", 0.0425, 0.8669, 0.1347], ["C", "1a", 0.0798, 0.5807, 0.8213], ["C", "1a", 0.1938, 0.0501, 0.8939], ["C", "1a", 0.1996, 0.5775, 0.5711], ["C", "1a", 0.2211, 0.7056, 0.801], ["C", "1a", 0.2428, 0.4223, 0.8868], ["C", "1a", 0.2792, 0.7826, 0.1657], ["C", "1a", 0.2514, 0.2644, 0.3369], ["C", "1a", 0.3237, 0.6372, 0.3114], ["C", "1a", 0.2904, -0.0028, 0.3698], ["C", "1a", 0.3503, 0.3696, 0.3733], ["C", "1a", 0.4077, 0.4743, 0.6216], ["C", "1a", 0.4302, 0.967, 0.9241], ["C", "1a", 0.4509, 0.399, 0.7813], ["C", "1a", 0.4723, 0.8339, 0.0593], ["C", "1a", 0.4272, 0.1126, 0.3729], ["C", "1a", 0.5184, 0.3241, 0.4775], ["C", "1a", 0.5148, 0.0513, 0.5319], ["C", "1a", 0.5846, 0.5901, 0.3629], ["C", "1a", 0.5917, 0.4423, 0.5099], ["C", "1a", 0.6336, 0.1639, 0.5495], ["C", "1a", 0.6471, 0.1382, 0.2576], ["C", "1a", 0.8545, 0.5791, 0.9286], ["H", "1a", 0.0777, 0.2401, 0.4049], ["H", "1a", 0.1286, 0.3333, 0.918], ["H", "1a", 0.1026, 0.8179, 0.7561], ["H", "1a", 0.157, 0.1534, 0.7883], ["H", "1a", 0.1306, -0.0225, 0.4503], ["H", "1a", 0.206, 0.3237, 0.2185], ["H", "1a", 0.2816, 0.6825, 0.9093], ["H", "1a", 0.324, 0.4001, 0.9891], ["H", "1a", 0.2276, 0.037, 0.2574], ["H", "1a", 0.3842, 0.7125, 0.724], ["H", "1a", 0.3551, 0.0261, 0.6131], ["H", "1a", 0.4124, 0.8872, 0.3998], ["H", "1a", 0.5842, 0.0049, 0.8438], ["H", "1a", 0.6581, 0.7715, 0.0798], ["H", "1a", 0.6329, 0.6823, 0.3778], ["H", "1a", 0.5881, 0.1763, 0.1447], ["H", "1a", 0.6459, 0.9445, 0.5632], ["H", "1a", 0.7122, 0.5727, 0.2772], ["H", "1a", 0.7744, 0.3996, 0.5555], ["H", "1a", 0.7472, 0.224, 0.2521], ["H", "1a", 0.75, 0.4897, 0.948], ["H", "1a", 0.7329, 0.6899, 0.8829], ["H", "1a", 0.7771, 0.0313, 0.2876], ["H", "1a", 0.8172, 0.0668, 0.9772], ["H", "1a", 0.8552, 0.5435, 0.6873], ["H", "1a", 0.9128, 0.5576, 0.0371], ["H", "1a", 0.8918, 0.8299, 0.2177], ["H", "1a", 0.912, 0.7343, 0.6071], ["O", "1a", 0.1499, 0.6582, 0.4238], ["O", "1a", 0.2494, 0.5179, 0.2907], ["O", "1a", 0.649, 0.3183, 0.8298], ["O", "1a", 0.8192, 0.1217, 0.6217]], "relaxed_in": "r²SCAN+rVV10", "starting_structure": "a measured one from the Crystallography Open Database"}, "ground_state": {"method": "r²SCAN+rVV10", "program": "our DFT code", "energy_above_hull_meV_per_atom": 150, "magnetic_order": "none"}, "notes_on_the_results": {"notes": ["The remaining notes are on the crystal's structure and ground state.", "Its volume ends 6% smaller than in the measured structure from which it began. The calculation leaves out thermal and zero-point expansion."]}, "run_times": {"this_property": ["Our DFT code, r²SCAN+rVV10 single point with Bader charges (57 atoms, 96 k-points): 25 s on 16 vCPUs (AMD EPYC)."]}}